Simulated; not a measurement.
{"formula": "MnAgGa2", "space_group": "P4/mmm", "property": "magnetic moments under pressure", "method": {"name": "r²SCAN, from cells of slightly less and more volume with the shape and atoms relaxed, at 0 K", "program": "dft", "known_error": "In our tests of r²SCAN on three strongly magnetic metals, the net moment's fall with pressure was within 12% of the measured one in two of them, but three times too small in YFe₂, and in 29 crystals whose d ln m/d ln V was 1 or more, another meta-GGA found no magnetic order in half, and typically differed by a factor of two in the rest."}, "notes": ["The remaining notes are on the crystal's structure and ground state.", "r²SCAN can give a metal moments that are too large, or that the real one lacks, and can choose the wrong order."], "caution": "The crystal's structure or ground state is in some doubt; see the notes after the results.", "values": {"log_moment_slope_with_log_volume": 0.76, "hydrostatic_bulk_modulus_GPa": 87.0}, "structure": {"cell": {"a": 2.822, "c": 7.752}, "sites": [["Mn", "1a", 0, 0, 0], ["Ag", "1b", 0, 0, 0.5], ["Ga", "2h", 0.5, 0.5, 0.2279]], "relaxed_in": "r²SCAN", "starting_structure": "a calculated one from the Alexandria database"}, "ground_state": {"method": "r²SCAN", "program": "dft", "energy_above_hull_meV_per_atom": 72, "magnetic_order": "antiferromagnetic", "kind_of_order_is_decided_in_this_method": false}, "notes_on_the_results": {"notes": ["With 2% less and more volume (steps of 0.02 in ln V), and the shape and atoms relaxed, in the same magnetic order, the pressure changes by +1.84 and −1.64 GPa, which is a bulk modulus of 87.0 GPa. Each 1% of volume changes a by 0.30% and c by 0.41%.", "The integral of the spin density's size, which is 0.96 μB per atom, changes by −1.54% when squeezed and by +1.48% when stretched, so d ln m/d ln V is 0.76.", "The remaining notes are on the crystal's structure and ground state.", "The magnetic order is undecided, since the lowest states are too close to rank with confidence."]}, "run_times": {"this_property": ["r²SCAN relaxation in a fixed cell, 7 runs (8 atoms, 676 k-points, spin-polarised): from 12 s (1 step) to 58 s (3 steps) on 16 vCPUs (Intel Xeon), summing to 2.5 min."]}}